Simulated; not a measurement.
{"formula": "Ba2Ag2S3", "space_group": "C2/m", "property": "refractive index and optical absorption", "method": {"name": "r²SCAN+rVV10 by independent particles, moved to HSE06's gap, without excitons, local fields, phonons or spin–orbit coupling", "program": "dft", "known_error": "In our tests on 54 crystals with direct gaps over 1.2 eV, it missed the refractive index measured below the gap by 3% on average, while Abbe numbers were about a quarter too high, and absorption near the edge was often only half the measured."}, "notes": ["The onsets share the error of HSE06's gap. In our tests on 80 compounds of Cu or Ag, HSE06 missed the measured gap by 0.35 eV on average, and was usually too narrow.", "The remaining notes are on the crystal's structure and ground state.", "r²SCAN+rVV10 puts Cu's and Ag's filled d levels too high, so such a compound's gap is typically 0.6 to 1.1 eV too narrow, and can close."], "values": {"refractive_index_at_long_wavelengths": 2.46, "electronic_permittivity": 6.06, "refractive_index_at_589_nm": 2.68, "refractive_index_at_589_nm_by_polarisation": {"at 8° from a": 2.64, "along b": 2.67, "nearly perpendicular to the ab plane": 2.72}, "birefringence_at_long_wavelengths": 0.089, "birefringence_at_589_nm": 0.083, "abbe_number": null, "onset_of_direct_absorption_at_1_per_μm_eV": 2.33, "onset_above_band_gap_eV": 0.18, "onset_of_direct_absorption_at_10_per_μm_eV": 3.08, "direct_absorption_at_589_nm_per_μm": 0, "efficiency_of_an_ideal_solar_cell_0.5_μm_thick_by_direct_absorption_percent": 14.5}, "structure": {"cell": {"a": 12.314, "b": 4.209, "c": 7.682, "beta": 118.16}, "sites": [["Ag", "4i", 0.2298, 0, 0.1089], ["Ba", "4i", 0.4367, 0, 0.6799], ["S", "2a", 0, 0, 0], ["S", "4i", 0.1712, 0, 0.6834]], "relaxed_in": "r²SCAN+rVV10", "starting_structure": "a calculated one from the Alexandria database"}, "ground_state": {"method": "r²SCAN+rVV10", "program": "dft", "energy_above_hull_meV_per_atom": 44, "magnetic_order": "none"}, "notes_on_the_results": {"notes": ["Every transition is moved up by 0.60 eV, which makes the least direct gap 2.20 eV, as in HSE06. The band gap in HSE06 is 2.15 eV, and without phonons nothing is absorbed between the two.", "The transition across r²SCAN+rVV10's least direct gap, at Γ, is weak: its Kane energy 2|p|²/m is 0.69 eV, as a mean over polarisations. The first transition at that point whose mean Kane energy is 1 eV or more lies 0.49 eV higher.", "Some polarisation reaches 1 per μm at 2.25 eV, and at 2.62 eV all of them do, a spread of 0.36 eV. The first polarisation lies along b and the last perpendicular to the ab plane, 90° apart.", "Up to 9 eV, the mean ε₂, smoothed by 0.1 eV, has a peak of 7.0 at 4.5 eV.", "The mean index rises by 0.2250 from 656 to 486 nm, for an Abbe number of 7.5, which doesn't count, since the crystal absorbs at or near those wavelengths.", "Sunlight (AM1.5G) offers 11.5 mA/cm² above the band gap of 2.15 eV, of which a film 500 nm thick on a mirror, with no reflection at its front, absorbs 8.5 by direct transitions. With only the radiative loss of a perfect absorber with that gap, a film's efficiency would be 14.5%."]}, "run_times": {"this_property": ["HSE06 single point with band energies (7 atoms, 54 k-points, bands at 5 k-points): 20 s on 16 vCPUs (AMD EPYC).", "r²SCAN+rVV10 single point with independent-particle optics, 2 runs (7 atoms, 108 k-points): 22 s (1 k-point for the optics, 23 empty bands) and 4.5 min (43 empty bands, k·p interpolation between the k-points) on 4 vCPUs (AMD EPYC).", "Together these used 25 vCPU-minutes."]}}